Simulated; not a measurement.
{"formula": "ScRuPtIn", "space_group": "F-43m", "property": "plasma frequency and Fermi velocity", "method": {"name": "r²SCAN", "program": "The DFT code and BoltzTraP2 26.3.1", "known_error": "In our tests on 28 metals, its plasma frequencies missed the measured ones by 13% in the median and were mostly too high, most of all in the magnets Fe and FeSn, at 1.7 and 2.6 times the measured."}, "notes": ["BoltzTraP2 interpolated the bands from 256 irreducible k-points. The sums over the Fermi surface are at 300 K, without spin–orbit coupling. The plasma frequency is Drude's, unscreened. All electrons are taken to have one mean free path λ, which isn't calculated. Correlations that make electrons heavier are left out."], "structure": {"cell": {"a": 6.441}, "sites": [["Sc", "4a", 0, 0, 0], ["Ru", "4c", 0.25, 0.25, 0.25], ["Pt", "4d", 0.75, 0.75, 0.75], ["In", "4b", 0.5, 0.5, 0.5]], "relaxed_in": "r²SCAN", "starting_structure": "a calculated one from the Alexandria database"}, "values": {"plasma_frequency_eV": 2.81, "rms_fermi_velocity_1e5_m_per_s": 6.24, "resistivity_times_mean_free_path_1e-16_ohm_m2": 41.8}, "ground_state": {"method": "r²SCAN", "program": "dft", "energy_above_hull_meV_per_atom": 17, "magnetic_order": "none"}, "notes_on_the_results": {"notes": ["On their own k-mesh, these sums have 0.13 states per eV and atom at the Fermi level."]}, "run_times": {"this_property": ["r²SCAN single point with band energies, 5 runs (4 atoms, 9×9×9 k-mesh): from 8 s (bands at 47 k-points) to 24 s (bands at 320 k-points) on 4 vCPUs (AMD EPYC), summing to 71 s.", "BoltzTraP2, band interpolation and Boltzmann transport, 3 runs (4 atoms, 5 bands): from 11 s (256 irreducible k-points) to 14 s (120 irreducible k-points) on 4 vCPUs (AMD EPYC), summing to 38 s.", "Together these used 7.3 vCPU-minutes."]}}